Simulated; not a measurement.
{"fragment": "AlCl3", "formula": "AlCl3", "face": "NiAl(110)", "about": "Part of a network of reactions for the thermal atomic layer deposition of NiAl on itself. The slab was cut from the crystal at rev-vdW-DF2's lattice (a = 2.881 Å), and is 6.2 Å thick, with its lowest 50% of atoms held and Al and Ni outermost. In rev-vdW-DF2 it had the lowest surface energy of 8 endings of 5 low-index faces that aren't polar, each in its smallest cell, at chemical potentials midway between those of the film's equilibria with its two neighbouring solids. In rev-vdW-DF2's tests of this slab with Cl, CO and an adatom, a finer k-mesh than the energies' moved an energy of adsorption by up to 0.02 eV (1.2%), a wider cell (where the site was the same) by 0.01 eV (1.1%), and more held layers by 0.04 eV (2.9%), where the percentages are of those energies' mean size.", "method": "Plane-wave PAW DFT. rev-vdW-DF2 made the structures and vibrations, from starts that learned potentials proposed, and r²SCAN+rVV10, optB88-vdW and RPBE are single points on those structures. optB88-vdW is close kin to rev-vdW-DF2, so their agreement shows little, and RPBE has no dispersion, so it binds large fragments too weakly. A star marks what is adsorbed. Each fragment is alone in its cell on a clean face, where a film that grows is crowded and rough. Energies are electronic, with no zero-point energy unless they say so. The slab is Al32Ni32, with its lowest 32 atoms held, in a cell of 0.94 nm² by 22.5 Å, with a dipole correction. Its k-mesh is 2×2 shifted for structures and 3×3 for energies, which are extrapolated from a Gaussian smearing of 0.2 eV. Each energy had a search for lower electronic states. rev-vdW-DF2's also tested for a magnet, and the other methods have spin only where it found one. Free molecules and solids were relaxed in rev-vdW-DF2 too, in cells and meshes of their own, and each method has one cutoff for them and the slab. Atoms count as bonded within 1.22 times the sum of their covalent radii plus 0.1 Å, and hollows of different stacking aren't told apart. Wavenumbers are with the slab held still, so by the reduced mass the stretch of a bond to one of its atoms is too low, by up to about half where that atom is much the lighter.", "search": "The learned potential PET-MAD relaxed 112 starts, which were made by bringing the free molecule down onto the face, and as that could put its centre on the slab, 48 more that were docked. It then tried 64 changes to the lowest. Another learned potential relaxed 144 more starts. DFT relaxed 5 of the proposed structures.", "known_errors": ["Against 9 binding energies of H, O and small molecules on Ru, Rh and Ir, derived from measurements, the mean absolute error was 0.33 eV (29% of the mean size) in rev-vdW-DF2, 0.49 (43%) in r²SCAN+rVV10, 0.33 (29%) in optB88-vdW and 0.29 (25%) in RPBE. In rev-vdW-DF2, all of them were too strong. RPBE's error is mostly that of NH₃ and two alkanes, which it binds too weakly or not at all. In rev-vdW-DF2, 7 differences between them of over 0.2 eV (0.61 on average) were 25% off, and 100% had the right sign. So rev-vdW-DF2 missed our pass mark (0.2 eV and 25%, with differences under 50% off and 85% right in sign). Trends between faces are barely tested. No measured case had a halogen, a precursor or a large ligand, or was on Mo or a compound.", "In all 26 whole reactions that were checked against tabulated enthalpies (of metal halides, carbonyls and RuO₄), all four methods put the way from the gaseous precursor to the film too far uphill, by a mean 1.6 to 1.9 eV a molecule (47% to 57% of the mean size). Their spread doesn't show this error, and how it's shared among the steps is unknown.", "A random 75 early fragments were searched again, about three times as hard and from another seed. In rev-vdW-DF2 that found a state over 0.1 eV lower (3% of a mean formation energy) in 6 of them, by at most 0.8 eV. The larger ones among them had had about 50 to 65 starts on PET-MAD, where later ones have 112."], "adsorption_energy_eV": {"reaction": "AlCl3(g) → AlCl3*", "rev-vdW-DF2": -1.69, "r²SCAN+rVV10": -1.83, "optB88-vdW": -1.73, "RPBE": -0.78, "range": "1.05 eV, 70% of their mean size (0.14 eV without RPBE)", "signs": "agree"}, "formation_energy_eV": {"reaction": "Al(solid) + 3 HCl(g) → AlCl3* + 1.5 H2(g)", "rev-vdW-DF2": -4.69, "r²SCAN+rVV10": -4.95, "optB88-vdW": -5.02, "RPBE": -3.67, "range": "1.35 eV, 29% of their mean size (0.33 eV without RPBE)", "signs": "agree"}, "desorption": {"about": "Whole, by detailed balance with an ideal gas, assuming that every collision sticks with no barrier, on 15 sites a nm². It may react sooner. The adsorbate's atoms vibrate harmonically on a rigid slab, with imaginary modes and those under 50 cm⁻¹ raised to that, which understates the entropy of what is loosely bound.", "°C": [200, 300, 400], "rev-vdW-DF2_zero_point_change_on_adsorbing_eV": 0.01, "free_energy_of_adsorption_at_10_Pa_eV": {"rev-vdW-DF2": [-0.45, -0.2, 0.04], "r²SCAN+rVV10": [-0.59, -0.34, -0.1], "optB88-vdW": [-0.49, -0.25, 0.0], "RPBE": [0.46, 0.7, 0.95]}, "log10_rate_constant_per_s": {"rev-vdW-DF2": [-0.9, 2.0, 4.1], "r²SCAN+rVV10": [-2.4, 0.8, 3.0], "optB88-vdW": [-1.4, 1.6, 3.7], "RPBE": [8.7, 10.0, 10.9], "range": [11.1, 9.2, 7.9], "range_without_RPBE": [1.5, 1.2, 1.1]}}, "in_rev-vdW-DF2": {"bonded": "Al to 2 Al and 1 Ni; Cl to 1 Al (×2)", "bonds_to_the_slab_Å": {"Al1–Ni(s)": [2.33], "Al1–Al(s)": [3.09, 3.09], "Cl2–Al(s)": [2.48], "Cl3–Al(s)": [2.48]}, "own_bonds_Å": {"Al1–Cl2": 2.27, "Al1–Cl3": 2.27, "Al1–Cl4": 2.13}, "bader_charge_e": -0.29, "bader_charges_e": {"Al1": 2.19, "Cl2": -0.84, "Cl3": -0.84, "Cl4": -0.81}, "work_function_eV": {"clean": 4.89, "with_it": 5.5}, "d_band_centre_of_the_bonded_atoms_when_clean_eV": -1.53, "largest_move_of_a_slab_atom_Å": 0.16, "wavenumbers_cm-1": "37 44 58 74 118 126 143 153 224 343 368 493", "poses_and_their_eV_above_it_on_the_structures_mesh": [["Al to 2 Al and 1 Ni; Cl to 1 Al (×2)", 0.0], ["Al to 2 Al and 1 Ni; Cl to 1 Al (×2)", 0.04]], "structure_Å": "Al1 0.00 0.00 2.11; Cl2 2.21 0.00 2.63; Cl3 -0.73 2.08 2.63; Cl4 -0.97 -1.36 3.44; Al(s) -0.95 2.20 0.16; Al(s) 2.39 -0.16 0.16; Ni(s) -0.12 -0.17 -0.21"}, "run_times": ["a search for a fragment's poses with the learned potential PET-MAD (68 atoms): 430 s on 16 vCPUs (AMD EPYC).", "relaxations with a learned potential, and not DFT (68 atoms): 18 s on one shared H100.", "rev-vdW-DF2 relaxation of a slab, 6 runs (64 to 68 atoms): 23 to 124 s each on 16 vCPUs (AMD EPYC).", "rev-vdW-DF2 single point on a slab, with a search for lower electronic states, 3 runs (64 to 68 atoms): 11 to 148 s each on 16 vCPUs (AMD EPYC).", "r²SCAN+rVV10 single point on a slab, with a search for lower electronic states, 2 runs (64 to 68 atoms): 71 to 118 s each on 16 vCPUs (AMD EPYC).", "optB88-vdW single point on a slab, with a search for lower electronic states, 2 runs (64 to 68 atoms): 18 to 41 s each on 16 vCPUs (AMD EPYC).", "RPBE single point on a slab, with a search for lower electronic states, 2 runs (64 to 68 atoms): 17 to 34 s each on 16 vCPUs (AMD EPYC).", "rev-vdW-DF2 force constants of an adsorbate by finite differences in the DFT code (68 atoms): 271 s on 16 vCPUs (AMD EPYC)."]}